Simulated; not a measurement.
{"series": "added X (6.8 per nm², or 1 for each (1×1) cell of the unreconstructed face), on bare Si(100), with buckled dimers (p(2×2))", "what_changes": "the halogen X", "about": "These values are gathered from the members' own records, and the series may have further members that aren't given here. A pair of members is compared in the methods that have both. The methods disagree on it if two put it in opposite orders, each by more than any stated margin, and it's otherwise too close to tell if one is within that margin. Signs are counted likewise. A percentage is null where the mean size is within the margin. Agreement between methods doesn't show that they're right.", "quantities": [{"quantity": "the mean energy of 1/2 X₂(g) → X(surface), in eV", "methods_and_checks": ["r²SCAN+rVV10, on the lowest structures that a search on learned potentials and DFT's relaxations found. A mean or a change counts from the starting surface. RPBE, rev-vdW-DF2 and HSE06 are single points on the r²SCAN+rVV10 structures and lattice, and of those only rev-vdW-DF2 has dispersion. The cell keeps the untreated lattice, so a modified layer can be strained. Energies have no zero-point, thermal or spin–orbit terms, and none is a barrier. Against measurements, r²SCAN+rVV10 overbound atoms on metals by a mean 12% of their bonds (28% for halogens), where RPBE erred by 5%, and its shifts of levels were off by 38%. Both missed our marks. No binding energy was checked on a semiconductor."], "members": [{"member": "F", "note": "The added atoms lie on the surface, and break none of its back bonds.", "r²SCAN+rVV10": -4.87, "RPBE": -4.38, "rev-vdW-DF2": -4.59, "HSE06": -4.78}, {"member": "Cl", "note": "The added atoms lie on the surface, and break none of its back bonds.", "r²SCAN+rVV10": -2.85, "RPBE": -2.36, "rev-vdW-DF2": -2.62, "HSE06": -2.67}, {"member": "Br", "note": "The added atoms lie on the surface, and break none of its back bonds.", "r²SCAN+rVV10": -2.46, "RPBE": -1.92, "rev-vdW-DF2": -2.24, "HSE06": -2.26}, {"member": "I", "note": "The added atoms lie on the surface, and break none of its back bonds.", "r²SCAN+rVV10": -1.93, "RPBE": -1.29, "rev-vdW-DF2": -1.75, "HSE06": -1.67}], "agreement": {"margin": 0.03, "all methods": {"on_each_member's_sign": {"agree": 4, "disagree": 0}, "on_each_pair's_order": {"agree": 6, "disagree": 0}}, "RPBE against r²SCAN+rVV10": {"on_each_member's_sign": {"agree": 4, "disagree": 0}, "on_each_pair's_order": {"agree": 6, "disagree": 0}, "mean_difference": 0.54, "mean_absolute_difference_as_percent_of_the_mean_size": 17.8, "mean_absolute_difference_in_changes_between_members_as_percent_of_their_mean_size": 5.4}, "rev-vdW-DF2 against r²SCAN+rVV10": {"on_each_member's_sign": {"agree": 4, "disagree": 0}, "on_each_pair's_order": {"agree": 6, "disagree": 0}, "mean_difference": 0.227, "mean_absolute_difference_as_percent_of_the_mean_size": 7.5, "mean_absolute_difference_in_changes_between_members_as_percent_of_their_mean_size": 3.4}, "HSE06 against r²SCAN+rVV10": {"on_each_member's_sign": {"agree": 4, "disagree": 0}, "on_each_pair's_order": {"agree": 6, "disagree": 0}, "mean_difference": 0.183, "mean_absolute_difference_as_percent_of_the_mean_size": 6.0, "mean_absolute_difference_in_changes_between_members_as_percent_of_their_mean_size": 5.8}}}, {"quantity": "the rise of the vacuum level over the slab's inside, in eV", "methods_and_checks": ["r²SCAN+rVV10, on the lowest structures that a search on learned potentials and DFT's relaxations found. A mean or a change counts from the starting surface. RPBE, rev-vdW-DF2 and HSE06 are single points on the r²SCAN+rVV10 structures and lattice, and of those only rev-vdW-DF2 has dispersion. The cell keeps the untreated lattice, so a modified layer can be strained. Energies have no zero-point, thermal or spin–orbit terms, and none is a barrier. Against measurements, r²SCAN+rVV10 overbound atoms on metals by a mean 12% of their bonds (28% for halogens), where RPBE erred by 5%, and its shifts of levels were off by 38%. Both missed our marks. No binding energy was checked on a semiconductor."], "members": [{"member": "F", "r²SCAN+rVV10": 1.19, "RPBE": 1.18, "rev-vdW-DF2": 1.24, "HSE06": 1.34}, {"member": "Cl", "r²SCAN+rVV10": 0.66, "RPBE": 0.68, "rev-vdW-DF2": 0.7, "HSE06": 0.77}, {"member": "Br", "r²SCAN+rVV10": 0.43, "RPBE": 0.4, "rev-vdW-DF2": 0.44, "HSE06": 0.51}, {"member": "I", "r²SCAN+rVV10": 0.09, "RPBE": 0.07, "rev-vdW-DF2": 0.11, "HSE06": 0.17}], "agreement": {"margin": 0.03, "all methods": {"on_each_member's_sign": {"agree": 4, "disagree": 0}, "on_each_pair's_order": {"agree": 6, "disagree": 0}}, "RPBE against r²SCAN+rVV10": {"on_each_member's_sign": {"agree": 4, "disagree": 0}, "on_each_pair's_order": {"agree": 6, "disagree": 0}, "mean_difference": -0.01, "mean_absolute_difference_as_percent_of_the_mean_size": 3.4, "mean_absolute_difference_in_changes_between_members_as_percent_of_their_mean_size": 4.5}, "rev-vdW-DF2 against r²SCAN+rVV10": {"on_each_member's_sign": {"agree": 4, "disagree": 0}, "on_each_pair's_order": {"agree": 6, "disagree": 0}, "mean_difference": 0.03, "mean_absolute_difference_as_percent_of_the_mean_size": 5.1, "mean_absolute_difference_in_changes_between_members_as_percent_of_their_mean_size": 4.0}, "HSE06 against r²SCAN+rVV10": {"on_each_member's_sign": {"agree": 4, "disagree": 0}, "on_each_pair's_order": {"agree": 6, "disagree": 0}, "mean_difference": 0.105, "mean_absolute_difference_as_percent_of_the_mean_size": 17.7, "mean_absolute_difference_in_changes_between_members_as_percent_of_their_mean_size": 6.8}}}, {"quantity": "the energy to take off SiX(g), in eV", "methods_and_checks": ["r²SCAN+rVV10. Each value is one local removal from the lowest structure that a search found, with ligands from within 5 Å. What stays behind was only relaxed, so a value is an upper bound, and can jump by several eV between members with the atom that was within reach and how well its hole heals. All the methods share those structures, so their agreement doesn't make such a jump a trend in etching. None has been checked against a measurement. RPBE, rev-vdW-DF2 and HSE06 are single points on the r²SCAN+rVV10 structures and lattice, and of those only rev-vdW-DF2 has dispersion. The cell keeps the untreated lattice, so a modified layer can be strained. Energies have no zero-point, thermal or spin–orbit terms, and none is a barrier."], "members": [{"member": "F", "note": "Bonds cut: 3 Si–Si. It had 1 of its 1 ligand already.", "r²SCAN+rVV10": 6.08, "RPBE": 5.13, "rev-vdW-DF2": 5.54, "HSE06": 5.99}, {"member": "Cl", "note": "Bonds cut: 3 Si–Si. It had 1 of its 1 ligand already. With the rest in its lowest known form it would be 6.11 eV in r²SCAN+rVV10.", "r²SCAN+rVV10": 6.22, "RPBE": 5.04, "rev-vdW-DF2": 5.73, "HSE06": 5.99}, {"member": "Br", "note": "Bonds cut: 3 Si–Si. It had 1 of its 1 ligand already.", "r²SCAN+rVV10": 6.14, "RPBE": 4.78, "rev-vdW-DF2": 5.68, "HSE06": 5.77}, {"member": "I", "note": "Bonds cut: 3 Si–Si. It had 1 of its 1 ligand already.", "r²SCAN+rVV10": 5.55, "RPBE": 3.94, "rev-vdW-DF2": 5.06, "HSE06": 5.12}], "agreement": {"margin": 0.03, "all methods": {"on_each_member's_sign": {"agree": 4, "disagree": 0}, "on_each_pair's_order": {"agree": 4, "disagree": 2}}, "RPBE against r²SCAN+rVV10": {"on_each_member's_sign": {"agree": 4, "disagree": 0}, "on_each_pair's_order": {"agree": 4, "disagree": 2}, "mean_difference": -1.27, "mean_absolute_difference_as_percent_of_the_mean_size": 21.3, "mean_absolute_difference_in_changes_between_members_as_percent_of_their_mean_size": 104.3}, "rev-vdW-DF2 against r²SCAN+rVV10": {"on_each_member's_sign": {"agree": 4, "disagree": 0}, "on_each_pair's_order": {"agree": 6, "disagree": 0}, "mean_difference": -0.495, "mean_absolute_difference_as_percent_of_the_mean_size": 8.3, "mean_absolute_difference_in_changes_between_members_as_percent_of_their_mean_size": 11.6}, "HSE06 against r²SCAN+rVV10": {"on_each_member's_sign": {"agree": 4, "disagree": 0}, "on_each_pair's_order": {"agree": 4, "disagree": 1, "too_close_to_tell": 1}, "mean_difference": -0.28, "mean_absolute_difference_as_percent_of_the_mean_size": 4.7, "mean_absolute_difference_in_changes_between_members_as_percent_of_their_mean_size": 56.0}}}, {"quantity": "the energy to take off SiX₂(g), in eV", "methods_and_checks": ["r²SCAN+rVV10. Each value is one local removal from the lowest structure that a search found, with ligands from within 5 Å. What stays behind was only relaxed, so a value is an upper bound, and can jump by several eV between members with the atom that was within reach and how well its hole heals. All the methods share those structures, so their agreement doesn't make such a jump a trend in etching. None has been checked against a measurement. RPBE, rev-vdW-DF2 and HSE06 are single points on the r²SCAN+rVV10 structures and lattice, and of those only rev-vdW-DF2 has dispersion. The cell keeps the untreated lattice, so a modified layer can be strained. Energies have no zero-point, thermal or spin–orbit terms, and none is a barrier."], "members": [{"member": "F", "note": "Bonds cut: 3 Si–Si and 1 Si–F. It had 1 of its 2 ligands, and took 1 from other atoms.", "r²SCAN+rVV10": 4.92, "RPBE": 3.71, "rev-vdW-DF2": 4.12, "HSE06": 4.66}, {"member": "Cl", "note": "Bonds cut: 3 Si–Si and 1 Si–Cl. It had 1 of its 2 ligands, and took 1 from other atoms.", "r²SCAN+rVV10": 5.6, "RPBE": 4.0, "rev-vdW-DF2": 4.84, "HSE06": 5.15}, {"member": "Br", "note": "Bonds cut: 3 Si–Si and 1 Si–Br. It had 1 of its 2 ligands, and took 1 from other atoms. With the rest in its lowest known form it would be 5.49 eV in r²SCAN+rVV10.", "r²SCAN+rVV10": 5.6, "RPBE": 3.73, "rev-vdW-DF2": 4.81, "HSE06": 5.05}, {"member": "I", "note": "Bonds cut: 3 Si–Si and 1 Si–I. It had 1 of its 2 ligands, and took 1 from other atoms.", "r²SCAN+rVV10": 5.27, "RPBE": 2.84, "rev-vdW-DF2": 4.49, "HSE06": 4.44}], "agreement": {"margin": 0.03, "all methods": {"on_each_member's_sign": {"agree": 4, "disagree": 0}, "on_each_pair's_order": {"agree": 3, "disagree": 1, "too_close_to_tell": 2}}, "RPBE against r²SCAN+rVV10": {"on_each_member's_sign": {"agree": 4, "disagree": 0}, "on_each_pair's_order": {"agree": 3, "disagree": 1, "too_close_to_tell": 2}, "mean_difference": -1.78, "mean_absolute_difference_as_percent_of_the_mean_size": 33.2, "mean_absolute_difference_in_changes_between_members_as_percent_of_their_mean_size": 165.8}, "rev-vdW-DF2 against r²SCAN+rVV10": {"on_each_member's_sign": {"agree": 4, "disagree": 0}, "on_each_pair's_order": {"agree": 5, "disagree": 0, "too_close_to_tell": 1}, "mean_difference": -0.782, "mean_absolute_difference_as_percent_of_the_mean_size": 14.6, "mean_absolute_difference_in_changes_between_members_as_percent_of_their_mean_size": 5.5}, "HSE06 against r²SCAN+rVV10": {"on_each_member's_sign": {"agree": 4, "disagree": 0}, "on_each_pair's_order": {"agree": 4, "disagree": 1, "too_close_to_tell": 1}, "mean_difference": -0.522, "mean_absolute_difference_as_percent_of_the_mean_size": 9.8, "mean_absolute_difference_in_changes_between_members_as_percent_of_their_mean_size": 76.4}}}, {"quantity": "the energy to take off SiX₄(g), in eV", "methods_and_checks": ["r²SCAN+rVV10. Each value is one local removal from the lowest structure that a search found, with ligands from within 5 Å. What stays behind was only relaxed, so a value is an upper bound, and can jump by several eV between members with the atom that was within reach and how well its hole heals. All the methods share those structures, so their agreement doesn't make such a jump a trend in etching. None has been checked against a measurement. RPBE, rev-vdW-DF2 and HSE06 are single points on the r²SCAN+rVV10 structures and lattice, and of those only rev-vdW-DF2 has dispersion. The cell keeps the untreated lattice, so a modified layer can be strained. Energies have no zero-point, thermal or spin–orbit terms, and none is a barrier."], "members": [{"member": "F", "note": "Bonds cut: 3 Si–F and 3 Si–Si. It had 1 of its 4 ligands, and took 3 from other atoms.", "r²SCAN+rVV10": 4.25, "RPBE": 3.32, "rev-vdW-DF2": 3.76, "HSE06": 4.15}, {"member": "Cl", "note": "Bonds cut: 3 Si–Si and 3 Si–Cl. It had 1 of its 4 ligands, and took 3 from other atoms.", "r²SCAN+rVV10": 5.93, "RPBE": 4.31, "rev-vdW-DF2": 5.4, "HSE06": 5.4}, {"member": "Br", "note": "Bonds cut: 3 Si–Si and 3 Si–Br. It had 1 of its 4 ligands, and took 3 from other atoms.", "r²SCAN+rVV10": 6.25, "RPBE": 4.18, "rev-vdW-DF2": 5.65, "HSE06": 5.53}, {"member": "I", "note": "Bonds cut: 3 Si–I and 3 Si–Si. It had 1 of its 4 ligands, and took 3 from other atoms. With the rest in its lowest known form it would be 5.93 eV in r²SCAN+rVV10.", "r²SCAN+rVV10": 6.04, "RPBE": 3.13, "rev-vdW-DF2": 5.39, "HSE06": 4.93}], "agreement": {"margin": 0.03, "all methods": {"on_each_member's_sign": {"agree": 4, "disagree": 0}, "on_each_pair's_order": {"agree": 3, "disagree": 3}}, "RPBE against r²SCAN+rVV10": {"on_each_member's_sign": {"agree": 4, "disagree": 0}, "on_each_pair's_order": {"agree": 3, "disagree": 3}, "mean_difference": -1.88, "mean_absolute_difference_as_percent_of_the_mean_size": 33.5, "mean_absolute_difference_in_changes_between_members_as_percent_of_their_mean_size": 104.6}, "rev-vdW-DF2 against r²SCAN+rVV10": {"on_each_member's_sign": {"agree": 4, "disagree": 0}, "on_each_pair's_order": {"agree": 5, "disagree": 0, "too_close_to_tell": 1}, "mean_difference": -0.567, "mean_absolute_difference_as_percent_of_the_mean_size": 10.1, "mean_absolute_difference_in_changes_between_members_as_percent_of_their_mean_size": 9.0}, "HSE06 against r²SCAN+rVV10": {"on_each_member's_sign": {"agree": 4, "disagree": 0}, "on_each_pair's_order": {"agree": 5, "disagree": 1}, "mean_difference": -0.615, "mean_absolute_difference_as_percent_of_the_mean_size": 10.9, "mean_absolute_difference_in_changes_between_members_as_percent_of_their_mean_size": 52.7}}}]}